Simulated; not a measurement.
{"formula": "Ba2SrSn2As4", "space_group": "C2/m", "property": "band gap", "method": {"name": "HSE06, without phonons or spin–orbit coupling, but for the values that name the coupling", "program": "dft", "known_error": "In our tests HSE06 closed several narrow gaps, of up to 0.3 eV, and an optical one of 0.75 eV. A zero can also be false where the real crystal has a lower symmetry."}, "structure": {"cell": {"a": 15.975, "b": 4.901, "c": 7.384, "beta": 107.54}, "sites": [["Ba", "4i", 0.1334, 0, 0.5709], ["Sr", "2a", 0, 0, 0], ["Sn", "4i", 0.3313, 0, 0.982], ["As", "4i", 0.2106, 0, 0.1907], ["As", "4i", 0.4765, 0, 0.2764]], "relaxed_in": "r²SCAN+rVV10", "starting_structure": "a calculated one from the Alexandria database"}, "values": {"band_gap_eV": 0.0, "band_gap_with_spin_orbit_eV": 0.0}, "ground_state": {"method": "r²SCAN+rVV10", "program": "dft", "energy_above_hull_meV_per_atom": 115, "band_gap_eV": 0.0, "band_gap_with_spin_orbit_eV": 0.0, "magnetic_order": "none"}, "notes_on_the_results": {"notes": ["When HSE06 is made self-consistent with spin–orbit coupling, there is still no gap."]}, "run_times": {"this_property": ["HSE06 single point with band energies (9 atoms, 72 k-points, bands at 9 k-points): 32 s on 16 vCPUs (AMD EPYC).", "r²SCAN+SOC single point with band energies (9 atoms, 120 k-points, with a search for the band edges over many further k-points): 44 s on 16 vCPUs (Intel Xeon).", "HSE06+SOC single point with band energies (9 atoms, 72 k-points, bands at 4 k-points): 2.8 min on 32 vCPUs (AMD EPYC).", "r²SCAN single point (9 atoms, 36 k-points): 8 s on 4 vCPUs (Intel Xeon).", "r²SCAN single point (9 atoms, 360 k-points): 11 s on 16 vCPUs (AMD EPYC).", "r²SCAN single point with band energies (9 atoms, 160 k-points, bands at 282 k-points): 16 s on 16 vCPUs (AMD EPYC).", "Together these used 2.0 vCPU-hours."]}}